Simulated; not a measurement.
{"material": "Pb(111) on Pd₂Si(10−11) (Fe₂P structure)", "family": "metal films on silicides and a germanide", "design": {"metal": "Pb(111)", "substrate": "Pd2Si(10-11)"}, "interface": "Pb(111) on Pd₂Si(10−11) (Fe₂P structure)", "metal_structure": "fcc", "model": "A clean film on a clean face, at 0 K. It is strained to a common cell with at least six of its atoms to a layer, and never to a smaller one or a multiple of that, even where the two lattices match, so it usually meets the face at many different sites. The work of adhesion is the work to part them, or twice the metal's surface energy if that is less. The contact angle follows from it by the Young–Dupré equation.", "method": "r²SCAN+rVV10 with PAW at 450 eV, in the DFT code. The learned potential PET-MAD searched for the face's reconstruction and the film's placing, and DFT relaxed the lowest that it found, with the ceramic's lower half held and the film's outer layers rigid. There is no dipole correction. Each material's crystal and surface energy, and an insulator's band edges, were calculated once beforehand, and aren't among this design's timed runs.", "check_against_measurements": {"summary": "No measurement of wetting was found for these crystals, so the values are unchecked. On insulating oxides and halides, the same method's changes were 0.73 J/m² off, against 0.84 for predicting none.", "properties": {}}, "caution": "Some of these results are doubtful; see the notes after them.", "work_of_adhesion_J_per_m2": 0.93, "work_to_part_J_per_m2": 1.64, "work_to_part_before_sides_relax_J_per_m2": 2.11, "work_to_part_by_PET_MAD_J_per_m2": 1.34, "given_back_as_sides_relax_J_per_m2": {"film": 0.33, "ceramic": 0.14}, "contact_angle_degrees": 0, "metal_surface_energy_J_per_m2": 0.47, "ceramic_surface_energy_mean_of_both_faces_J_per_m2": 1.93, "first_layer_above_highest_ceramic_atom_angstrom": 1.69, "first_layer_to_nearest_ceramic_atom": {"Pb–Pd": {"least_angstrom": 2.79, "mean_angstrom": 2.92, "film_atoms": 8, "film_atoms_near_the_least": 8, "near_means_within_angstrom": 0.35}, "Pb–Si": {"least_angstrom": 2.9, "mean_angstrom": 3.16, "film_atoms": 8, "film_atoms_near_the_least": 6, "near_means_within_angstrom": 0.35}}, "in_the_top_angstrom_of_a_cell_of_the_bare_face": "2 Pd and 2 Si", "area_angstrom2": 85.1, "film_principal_strains": [0.0648, -0.0597], "angle_as_laid_between_film_shortest_in_plane_bond_and_face_shortest_repeat_degrees": 27.0, "k_mesh": [4, 2, 1], "crystals": ["Pd₂Si is indexed in P-62m, with a = 6.460 Å, c = 3.479 Å, as DFT relaxed it. It started from the Crystallography Open Database's entry 9017376, which PET-MAD relaxed first."], "structure_relaxed_by_PET_MAD": {"cell_angstrom": [[2.844, 5.801, 0.0], [-11.831, 5.801, 0.0], [0.0, 0.0, 30.027]], "elements": ["Pd", "Pd", "Pd", "Pd", "Pd", "Pd", "Si", "Si", "Pd", "Pd", "Si", "Si", "Si", "Si", "Pd", "Pd", "Pd", "Pd", "Pd", "Pd", "Pd", "Pd", "Pd", "Pd", "Si", "Si", "Pd", "Pd", "Si", "Si", "Si", "Si", "Pd", "Pd", "Pd", "Pd", "Pd", "Pd", "Pd", "Pd", "Pd", "Pd", "Si", "Si", "Pd", "Pd", "Si", "Si", "Si", "Si", "Pd", "Pd", "Pd", "Pd", "Pb", "Pb", "Pb", "Pb", "Pb", "Pb", "Pb", "Pb", "Pb", "Pb", "Pb", "Pb", "Pb", "Pb", "Pb", "Pb", "Pb", "Pb", "Pb", "Pb", "Pb", "Pb", "Pb", "Pb", "Pb", "Pb", "Pb", "Pb", "Pb", "Pb", "Pb", "Pb"], "positions_angstrom": [[-0.403, 5.443, 5.5], [-7.74, 5.443, 5.5], [-2.739, 7.077, 5.825], [-10.076, 7.077, 5.825], [-1.003, 1.415, 6.166], [-5.497, 7.215, 6.166], [0.307, 3.374, 6.376], [-4.186, 9.175, 6.376], [-2.171, 3.888, 6.878], [-6.664, 9.688, 6.878], [-3.288, 1.673, 6.707], [-7.781, 7.474, 6.707], [-4.084, 5.615, 7.255], [-11.421, 5.615, 7.255], [-4.877, 3.381, 7.457], [-9.37, 9.181, 7.457], [0.723, 5.467, 8.05], [-6.614, 5.467, 8.05], [-1.99, 6.292, 8.306], [-9.328, 6.292, 8.306], [0.163, 2.124, 8.591], [-4.33, 7.925, 8.591], [-2.618, 2.236, 9.062], [-7.111, 8.036, 9.062], [-1.279, 4.225, 9.264], [-8.616, 4.225, 9.264], [-3.846, 4.71, 9.749], [-8.344, 10.518, 9.744], [-4.945, 2.458, 9.777], [-9.442, 8.257, 9.768], [-1.291, 0.624, 10.254], [-5.784, 6.42, 10.254], [0.788, 4.14, 10.515], [-6.547, 4.144, 10.528], [-1.046, 6.233, 10.957], [-8.39, 6.227, 10.947], [-3.71, 7.107, 11.222], [-11.047, 7.119, 11.231], [-1.494, 2.879, 11.655], [-5.989, 8.646, 11.658], [-4.229, 3.056, 12.107], [-8.723, 8.853, 12.088], [-2.91, 5.054, 12.231], [-10.244, 5.05, 12.209], [1.853, 5.504, 12.757], [-5.479, 5.507, 12.814], [0.733, 3.205, 12.804], [-3.773, 8.994, 12.792], [0.028, 7.086, 13.024], [-7.347, 7.06, 13.017], [-0.827, 4.884, 13.537], [-8.186, 4.859, 13.536], [-2.736, 7.02, 13.819], [-10.043, 7.036, 13.826], [3.761, 9.417, 15.741], [2.22, 6.58, 15.36], [1.433, 11.97, 16.149], [-0.056, 9.178, 15.0], [-2.278, 12.607, 15.384], [-3.348, 9.554, 15.616], [-4.731, 15.024, 14.961], [-5.902, 11.916, 16.142], [1.479, 6.191, 18.677], [4.598, 8.167, 18.824], [-1.36, 7.953, 18.836], [1.663, 9.683, 18.696], [-4.409, 9.172, 18.757], [-1.18, 11.372, 18.446], [-7.448, 10.457, 18.688], [-4.14, 12.717, 18.781], [2.442, 7.814, 21.667], [2.498, 4.189, 21.667], [-0.516, 9.264, 21.667], [-0.459, 5.639, 21.667], [-3.474, 10.714, 21.667], [-3.417, 7.089, 21.667], [-6.431, 12.164, 21.667], [-6.375, 8.539, 21.667], [3.39, 9.748, 24.527], [3.446, 6.122, 24.527], [0.432, 11.198, 24.527], [0.489, 7.572, 24.527], [-2.526, 12.648, 24.527], [-2.469, 9.022, 24.527], [-5.484, 14.098, 24.527], [-5.427, 10.473, 24.527]]}, "structure_relaxed_by_DFT": {"cell_angstrom": [[2.844, 5.801, 0.0], [-11.831, 5.801, 0.0], [0.0, 0.0, 30.027]], "elements": ["Pd", "Pd", "Pd", "Pd", "Pd", "Pd", "Si", "Si", "Pd", "Pd", "Si", "Si", "Si", "Si", "Pd", "Pd", "Pd", "Pd", "Pd", "Pd", "Pd", "Pd", "Pd", "Pd", "Si", "Si", "Pd", "Pd", "Si", "Si", "Si", "Si", "Pd", "Pd", "Pd", "Pd", "Pd", "Pd", "Pd", "Pd", "Pd", "Pd", "Si", "Si", "Pd", "Pd", "Si", "Si", "Si", "Si", "Pd", "Pd", "Pd", "Pd", "Pb", "Pb", "Pb", "Pb", "Pb", "Pb", "Pb", "Pb", "Pb", "Pb", "Pb", "Pb", "Pb", "Pb", "Pb", "Pb", "Pb", "Pb", "Pb", "Pb", "Pb", "Pb", "Pb", "Pb", "Pb", "Pb", "Pb", "Pb", "Pb", "Pb", "Pb", "Pb"], "positions_angstrom": [[-0.403, 5.443, 5.5], [-7.74, 5.443, 5.5], [-2.739, 7.077, 5.825], [-10.076, 7.077, 5.825], [-1.003, 1.415, 6.166], [-5.497, 7.215, 6.166], [0.307, 3.374, 6.376], [-4.186, 9.175, 6.376], [-2.171, 3.888, 6.878], [-6.664, 9.688, 6.878], [-3.288, 1.673, 6.707], [-7.781, 7.474, 6.707], [-4.084, 5.615, 7.255], [-11.421, 5.615, 7.255], [-4.877, 3.381, 7.457], [-9.37, 9.181, 7.457], [0.723, 5.467, 8.05], [-6.614, 5.467, 8.05], [-1.99, 6.292, 8.306], [-9.328, 6.292, 8.306], [0.163, 2.124, 8.591], [-4.33, 7.925, 8.591], [-2.618, 2.236, 9.062], [-7.111, 8.036, 9.062], [-1.279, 4.225, 9.264], [-8.616, 4.225, 9.264], [-3.82, 4.708, 9.757], [-8.321, 10.511, 9.754], [-4.942, 2.45, 9.753], [-9.435, 8.25, 9.748], [-1.263, 0.622, 10.217], [-5.761, 6.423, 10.223], [0.813, 4.144, 10.474], [-6.515, 4.152, 10.488], [-1.042, 6.23, 10.928], [-8.381, 6.222, 10.924], [-3.716, 7.125, 11.204], [-11.043, 7.126, 11.205], [-1.479, 2.966, 11.607], [-5.973, 8.778, 11.601], [-4.235, 3.027, 12.075], [-8.731, 8.822, 12.069], [-2.911, 5.048, 12.189], [-10.252, 5.053, 12.199], [1.868, 5.485, 12.69], [-5.451, 5.486, 12.754], [0.711, 3.23, 12.775], [-3.788, 9.029, 12.776], [0.082, 7.118, 12.95], [-7.246, 7.11, 12.926], [-0.816, 4.952, 13.517], [-8.162, 4.954, 13.531], [-2.819, 7.023, 13.783], [-10.167, 7.03, 13.8], [3.838, 9.421, 15.678], [2.143, 6.625, 15.299], [1.421, 11.997, 16.082], [-0.044, 9.247, 14.909], [-2.307, 12.587, 15.347], [-3.344, 9.532, 15.607], [-4.583, 15.056, 14.911], [-5.944, 11.979, 16.068], [1.392, 6.342, 18.559], [4.571, 8.152, 18.72], [-1.452, 8.104, 18.673], [1.679, 9.688, 18.521], [-4.594, 9.125, 18.617], [-1.102, 11.416, 18.332], [-7.58, 10.456, 18.433], [-4.152, 12.578, 18.634], [2.448, 7.826, 21.477], [2.505, 4.201, 21.477], [-0.51, 9.277, 21.477], [-0.453, 5.651, 21.477], [-3.467, 10.727, 21.477], [-3.41, 7.101, 21.477], [-6.425, 12.177, 21.477], [-6.368, 8.552, 21.477], [3.396, 9.76, 24.337], [3.453, 6.135, 24.337], [0.438, 11.21, 24.337], [0.495, 7.585, 24.337], [-2.519, 12.66, 24.337], [-2.462, 9.035, 24.337], [-5.477, 14.11, 24.337], [-5.42, 10.485, 24.337]]}, "work_of_adhesion_is_capped": "The calculated work to part is larger than the metal's own work of cohesion, so the work of adhesion is the latter. The work to part is the interface's, and a margin of under about 0.1 J/m² doesn't settle which would break first.", "notes_on_the_results": {"warnings": ["The first layer's atoms have moved sideways against one another by 1.0 Å in rms, so that layer has turned or rearranged under the rest of the film, and the results are for that structure. In PET-MAD this placing takes 1.34 J/m² to part, against a median of 1.32 for all 16."]}, "run_times": ["search of a film's placings with PET-MAD (86 atoms): 53 s on 16 vCPUs (AMD EPYC).", "r²SCAN+rVV10 relaxation of a slab, 6 runs (32 to 86 atoms): 41 to 684 s each on 16 vCPUs (AMD EPYC, Intel Xeon)."]}